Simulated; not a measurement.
{"formula": "Co2Zn3Si", "space_group": "Fd-3m", "property": "Bader charges", "method": {"name": "r²SCAN, with Bader's analysis of the density", "program": "our DFT code", "known_error": "In our tests on over 100 crystals, our DFT code's and VASP's mean charges of an element differed by 0.01 e in the median, and by about 0.3 e at most, in perchlorates, where our DFT code's match a calculation with all the electrons."}, "notes": ["A Bader charge is not an oxidation state: in a salt it's usually smaller, and in an alloy it also counts how the atoms share the space.", "Our own script averages the atoms' charges, and gives any maximum of the density on a bond between two like atoms of a non-metal or metalloid to those atoms.", "Electrons between the atoms, as in an electride, count as an atom's unless the density has a maximum there.", "The remaining notes are on the crystal's structure and ground state.", "r²SCAN puts the magnetic metals Cr, Fe and Co too low in energy beside many of their compounds, so one that has been made can seem unstable, most of all where that element is among its competing phases.", "r²SCAN can give a metal moments that are too large, or that the real one lacks, and can choose the wrong order."], "values": {"mean_charges_e": {"Co": -0.5, "Zn": 0.22, "Si": 0.34}, "mean_basin_volumes_Å3": {"Co": 12.0, "Zn": 12.8, "Si": 11.1}}, "structure": {"origin_choice": 2, "cell": {"a": 10.553}, "sites": [["Co", "32e", 0.2099, 0.2099, 0.2099], ["Zn", "48f", 0.437, 0.125, 0.125], ["Si", "16c", 0, 0, 0]], "relaxed_in": "r²SCAN", "starting_structure": "a guess, made by putting other elements into another crystal's structure, and relaxing or resizing it with learned potentials"}, "ground_state": {"method": "r²SCAN", "program": "our DFT code", "energy_above_hull_meV_per_atom": 8, "magnetic_order": "antiferromagnetic"}, "run_times": {"this_property": ["Our DFT code, r²SCAN single point with Bader charges (24 atoms, 7×7×7 k-mesh, spin-polarised): 2.4 min on 16 vCPUs (Intel Xeon)."]}}